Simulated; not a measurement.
{"formula": "Cs2HgSeBr6", "space_group": "I4/mmm", "property": "electric field gradients and quadrupole couplings", "method": {"name": "r²SCAN+rVV10", "program": "dft", "known_error": "These runs use's own PAW data, which differ from the ground state's."}, "notes": ["The gradients are for atoms at rest. Vzz is the tensor's principal value of largest size. A coupling is the size of eQVzz/h, for the isotope's tabulated quadrupole moment Q (Stone, IAEA, INDC(NDS)-0833, 2021). A site's number counts its element's sites in the structure's order.", "Spin–orbit coupling is left out, which can move the gradients at and beside Hg. In our tests it moved some heavy elements' by next to nothing, and Bi's in Bi₂Se₃ by over half.", "We haven't compared a gradient at Hg with measurement, so the known error doesn't cover it.", "The remaining notes are on the crystal's structure and ground state.", "The gap of a halide in r²SCAN+rVV10 is typically 25 to 35% too narrow, by our tests."], "values": {"sites": {"Cs": {"Vzz_1e21_V_per_m2": -0.091, "asymmetry": 0.0, "isotope": "133Cs", "quadrupole_coupling_size_MHz": 0.0076, "highest_NQR_line_MHz": 0.0016}, "Hg": {"Vzz_1e21_V_per_m2": -45.9, "asymmetry": 0.0, "Vzz_axis": "along c (towards a neighbouring Br)", "isotope": "201Hg", "quadrupole_coupling_size_MHz": 430, "highest_NQR_line_MHz": 215}, "Se": {"Vzz_1e21_V_per_m2": -92.7, "asymmetry": 0.0}, "Br1": {"Vzz_1e21_V_per_m2": 46.0, "asymmetry": 0.0, "isotope": "79Br", "quadrupole_coupling_size_MHz": 344, "highest_NQR_line_MHz": 172}, "Br2": {"Vzz_1e21_V_per_m2": 43.3, "asymmetry": 0.04, "isotope": "79Br", "quadrupole_coupling_size_MHz": 323, "highest_NQR_line_MHz": 162}}}, "structure": {"cell": {"a": 7.908, "c": 11.422}, "sites": [["Cs", "4d", 0, 0.5, 0.25], ["Hg", "2a", 0, 0, 0], ["Se", "2b", 0, 0, 0.5], ["Br", "4e", 0, 0, 0.2186], ["Br", "8h", 0.269, 0.269, 0]], "relaxed_in": "r²SCAN+rVV10", "starting_structure": "a calculated one from the Alexandria database"}, "ground_state": {"method": "r²SCAN+rVV10", "program": "dft", "energy_above_hull_meV_per_atom": 41, "magnetic_order": "none"}, "run_times": {"this_property": ["r²SCAN+rVV10 single point with electric field gradients (10 atoms, 5×5×5 k-mesh): 11 s on 4 vCPUs (Intel Xeon)."]}}